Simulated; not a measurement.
{"formula": "Li4ScOsO6", "space_group": "C2", "property": "relaxed structure and formation energy", "method": {"name": "r²SCAN", "program": "dft", "known_error": "On oxides and halides in our tests, it missed measured formation enthalpies by 0.07 eV per atom and volumes by 1% on average. Its competing phases and elements may have used any of our builds. Put on one zero, their energies agreed within 0.13 meV per atom in nine of ten, but about one magnetic run in fifty ended in another state."}, "notes": ["A learned potential took the relaxation's first steps, and DFT finished it. No distortion of lower symmetry was looked for, except any that an order of spins or orbitals brings, so the crystal may be unstable against one.", "The values with spin–orbit coupling rest on a further run, with no atom moved and the spins started along c. All the others leave it out.", "The hull is built from a list of measured and predicted phases of these elements, in the same method. Most of those were relaxed by a learned potential and then loosely by DFT, which in a few left the potential's cell as it was.", "In our tests the cohesive energies of 22 transition metals missed by 0.4 eV per atom on average, and a compound carries its elements' errors in proportion.", "A label such as Li1 counts that element's sites, in the structure's order.", "The formation energy is relative to bcc Li, hcp Sc (ferromagnetic in r²SCAN, unlike the real metal; the moments lower that metal by about 40 meV per Sc atom), hcp Os and O₂ molecules.", "Our list of phases has no other structure of this formula, so none was compared.", "Its gap is called direct or indirect in the zone of the magnetic cell, which is twice as large as the crystal's primitive cell and folds its bands.", "With spin–orbit coupling a gap in r²SCAN is usually too narrow, so it needn't be nearer the real one than the gap without.", "The magnetic orders were compared without spin–orbit coupling, which is strong on Os, and can change which is lowest.", "r²SCAN can choose the wrong magnetic order, or give one to a crystal that really has none."], "caution": "Some of these results are doubtful; see the notes after them.", "values": {"formation_energy_eV_per_atom": -2.282, "energy_above_hull_meV_per_atom": 5, "cohesive_energy_eV_per_atom": 5.24, "band_gap_eV": 1.52, "gap_is_direct": false, "least_direct_gap_eV": 1.62, "density_g_per_cm3": 5.29, "volume_Å3_per_atom": 9.39, "magnetic_order": "antiferromagnetic", "kind_of_order_is_decided_in_this_method": true, "net_moment_μB_per_formula_unit": 0.0, "formation_energy_with_spin_orbit_eV_per_atom": -2.283, "band_gap_with_spin_orbit_eV": 1.31, "dimensions_of_bonding": 3, "is_polar": true, "nearest_neighbours_Å": {"Os–O": 1.97, "Li–O": 2.06, "Sc–O": 2.09}, "neighbours": {"Li1, Li2 and Li4": "6 O at 2.07 to 2.24 Å [LiO₆ octahedron, angles 82 to 100°]", "Li3": "6 O (2 at 2.06, 2 at 2.08 and 2 at 2.33 Å) [LiO₆ octahedron, uneven bonds, angles 85 to 96°]", "Sc": "6 O (4 at 2.09 and 2 at 2.10 Å) [ScO₆ octahedron, angles 82 to 93°]", "Os": "6 O (2 at 1.97, 2 at 1.98 and 2 at 1.99 Å) [OsO₆ octahedron]", "O1, O2 and O3": "1 Os at 1.97 to 1.99 Å, 4 Li at 2.06 to 2.33 Å and 1 Sc at 2.09 to 2.10 Å"}, "shortest_distances_of_other_pairs_Å": {"Li–Li": 2.85, "Li–Os": 2.92, "Li–Sc": 2.98, "Sc–Os": 2.99}, "lowest_mixture_of_other_formulas": [{"formula": "Li3OsO4", "space_group": "P-1", "share_of_atoms": 0.667, "formation_energy_eV_per_atom": -1.806, "structure_is_from": "our own calculations"}, {"formula": "LiScO2", "space_group": "I4_1/amd", "share_of_atoms": 0.333, "formation_energy_eV_per_atom": -3.247, "structure_is_from": "the Materials Project"}], "energy_above_that_mixture_meV_per_atom": 5}, "structure": {"cell": {"a": 5.183, "b": 8.977, "c": 5.138, "beta": 109.54}, "sites": [["Li", "2a", 0, 0, 0], ["Li", "2a", 0, 0.317, 0], ["Li", "2a", 0, 0.6422, 0], ["Li", "2b", 0, 0.1554, 0.5], ["Sc", "2b", 0, 0.822, 0.5], ["Os", "2b", 0, 0.4882, 0.5], ["O", "4c", 0.2295, 0.6474, 0.737], ["O", "4c", 0.2369, 0.4857, 0.2682], ["O", "4c", 0.2383, 0.3344, 0.7343]], "relaxed_in": "r²SCAN", "before_relaxation": {"source": "a calculated one from the Open Quantum Materials Database", "space_group": "C2", "cell": {"a": 5.176, "b": 8.949, "c": 5.153, "beta": 109.67}, "sites": [["Li", "2a", 0, 0, 0], ["Li", "2a", 0, 0.3173, 0], ["Li", "2a", 0, 0.6511, 0], ["Li", "2b", 0, 0.1569, 0.5], ["Sc", "2b", 0, 0.8239, 0.5], ["Os", "2b", 0, 0.4897, 0.5], ["O", "4c", 0.2337, 0.6498, 0.7386], ["O", "4c", 0.2374, 0.4884, 0.2662], ["O", "4c", 0.241, 0.3337, 0.738]]}}, "notes_on_the_results": {"notes": ["Through their 6 O, Li1 to Li3 each share edges with 8 Li, 2 Sc and 2 Os, and corners with 2 Li (Li–O–Li 173 to 175°), 2 Sc and 2 Os. Through its 6 O, Li4 shares edges with 6 Li, 3 Sc and 3 Os, and corners with 6 Li (Li–O–Li 173 to 175°). Through its 6 O, Sc shares edges with 9 Li and 3 Os, and corners with 6 Li. Through its 6 O, Os shares edges with 9 Li and 3 Sc, and corners with 6 Li.", "Without a U, the gap in r²SCAN of a compound with moments on an open d shell can be several times too narrow."]}, "run_times": {"relaxation_and_ground_state": ["The learned potential PET-MAD, first guess at the structure, which DFT may not use (12 atoms): 14 s on 4 vCPUs (AMD EPYC).", "r²SCAN single point, 9 runs: from 9 s (12 atoms, 100 k-points, spin-polarised) to 24 s (24 atoms, 48 k-points, spin-polarised, light settings) on 4 vCPUs (AMD EPYC), summing to 2.3 min.", "r²SCAN single point, 6 runs (spin-polarised): from 7 s (24 atoms, 50 k-points, light settings) to 20 s (24 atoms, 256 k-points) on 16 vCPUs (AMD EPYC), summing to 78 s.", "r²SCAN relaxation (12 atoms, 192 k-points, spin-polarised, 7 steps): 12 s on 16 vCPUs (AMD EPYC).", "r²SCAN single point with band energies, 3 runs (24 atoms, spin-polarised): from 10 s (30 k-points, bands at 10 k-points) to 42 s (256 k-points, bands at 78 k-points) on 16 vCPUs (AMD EPYC), summing to 80 s.", "r²SCAN+SOC single point with band energies, 2 runs (24 atoms, 30 k-points): 18 s (bands at 10 k-points) and 32 s (with a search for the band edges over many further k-points) on 16 vCPUs (AMD EPYC).", "Together these used 69 vCPU-minutes."]}}